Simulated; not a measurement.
{"formula": "BaFe4O7", "space_group": "P6_3/m", "property": "orbital make-up of the electronic states", "method": {"name": "r²SCAN+U (U = 2.5 eV on Fe), with Löwdin's projections of the states", "program": "our DFT code", "known_error": "In our tests on eleven compounds of Cr to Ni, VASP's U, which acts on other orbitals than our DFT code's, gave the d states 1 to 9 points more of the valence edge, in one made the lowest empty state another band's, and moved the d states' centre up by up to 0.4 eV and the anion's p down by up to 0.6 in the five where those were compared, while another choice of orbitals often changes a share by 10 to 60% of itself."}, "notes": ["Our DFT code projects the states on free atoms' orbitals, made orthogonal by Löwdin's method, and our own script averages over energy, so counts and shares are approximate.", "A shell's centre is the mean energy of the middle 80% of its filled states, over all its element's atoms, and its marks are the means around their 10% and 90% points. Its count includes its share of the bonds, so a formally empty shell has one too.", "What a shell has below the lowest energy that is counted, as in the 2s bands of N, O and F, is left out, so its count can be short.", "Energies are from the valence-band top, and states are counted down to −12 eV, or −17 for Ba 5p. A shell may have gaps between its marks, so its centre is a mean and needn't be a level. Weight in a distant band can pull a mark far out, and the centre too.", "The U lowers the filled states of the shell that it acts on and raises the empty ones, so these figures depend on its size.", "The shares of the highest filled and the lowest empty state are means over any states that are degenerate with them. Those within 0.3 eV can differ, since a flatter band nearby can outweigh that state.", "The rest of the states lies in shells that aren't named, such as most elements' outer s, or in no orbital, as between the atoms. Most metals' empty p shells aren't projected on, so their neighbours' counts and shares take in part of that weight.", "The empty d shell of Ba is projected on for the shares, and not for the counts.", "The d shell of Ba is wide enough to take in part of the neighbours' states, so its weight in the filled states can be too high.", "These states are calculated without spin–orbit coupling, which would split Ba 5p.", "The remaining notes are on the crystal's structure and ground state.", "In our tests on oxides, the gap in r²SCAN with a U missed measured ones by 0.5 eV on average, and was about as often too wide as too narrow.", "r²SCAN+U can choose the wrong magnetic order, or give one to a crystal that really has none."], "values": {"filled_shells": {"Ba 5p": {"electrons_per_atom": 5.9, "centre_eV": -11.58, "lower_mark_eV": -11.7, "upper_mark_eV": -11.1}, "Fe 3d": {"electrons_per_atom": 5.7, "centre_eV": -5.53, "lower_mark_eV": -6.9, "upper_mark_eV": -1.7}, "O 2p": {"electrons_per_atom": 5.2, "centre_eV": -2.95, "lower_mark_eV": -6.0, "upper_mark_eV": -1.0}}, "shares_within_0.3_eV_of_the_valence_band_top_percent": {"O 2p": 78, "Fe 3d": 19, "Ba 5d": 1, "the rest": 2}, "shares_within_0.3_eV_of_the_conduction_band_bottom_percent": {"Fe 3d": 90, "O 2p": 7, "Ba 5d": 1, "the rest": 2}, "shares_of_the_highest_filled_state_percent": {"O 2p": 80, "Fe 3d": 18, "the rest": 1}, "shares_of_the_lowest_empty_state_percent": {"Fe 3d": 90, "O 2p": 5, "Ba 5d": 1, "the rest": 4}}, "structure": {"cell": {"a": 5.163, "c": 13.837}, "sites": [["Ba", "2c", "1/3", "2/3", 0.25], ["Fe", "4e", 0, 0, 0.1157], ["Fe", "4f", "1/3", "2/3", 0.5084], ["O", "2a", 0, 0, 0.25], ["O", "12i", 0.0093, 0.3556, 0.0818]], "relaxed_in": "r²SCAN+U (U = 2.5 eV on Fe)", "starting_structure": "a measured one from the Crystallography Open Database"}, "ground_state": {"method": "r²SCAN+U", "program": "our DFT code", "energy_above_hull_meV_per_atom": 0, "magnetic_order": "antiferromagnetic"}, "notes_on_the_results": {"notes": ["The highest energy at which Ba 5p holds most of the states is −11.41 eV, and the next band begins 4.05 eV above that."]}, "run_times": {"this_property": ["Our DFT code, r²SCAN+U single point with density of states, 2 runs (24 atoms, 108 k-points, 676-point k-mesh for the density of states, spin-polarised): 62 to 85 s each on 16 vCPUs (AMD EPYC).", "Of these, the runs added for the analysis of the shells (methods run: r²SCAN+U) used 23 vCPU-minutes.", "Of these, the runs added for the analysis of the band edges (methods run: r²SCAN+U) used 17 vCPU-minutes.", "A calculation may also rest on runs that weren't added for it."]}}